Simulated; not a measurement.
{"formula": "B2AsP", "space_group": "I-42d", "property": "lattice thermal conductivity", "of": {"temperature_K": 600}, "method": {"name": "the phonons' Boltzmann equation with three-phonon, four-phonon and isotope scattering, and wave-like tunnelling between branches, on forces from r²SCAN", "program": "The DFT code, phono3py 4.13 and FourPhonon 1.3, with our own scripts for the force constants", "known_error": "In our test of r²SCAN near 300 K on 44 crystals that are bonded in three dimensions, it lay typically 13% above single crystals' measured values and 50% above polycrystals', and one in ten was off by a factor of 2."}, "notes": ["As and P are ordered here on sites with like surroundings, over which a real sample may mix them at random. The conductivity is the ordered model's. Scattering by disorder is left out, so the disordered alloy's may be several times lower, above all where it mixes unlike masses.", "The conductivity is a mean over directions, for the perfect lattice as it is at 0 K, whether or not that survives to this temperature.", "The force constants were fitted to the forces in 140 randomly displaced supercells, with Born charges found by perturbation theory with r²SCAN.", "The strongest bonds set the cubic forces' share, which says little of a loosely held atom.", "The carriers' medians are weighted by the heat that each mode carries, and that of the free path needn't be the product of the other two. These medians follow whichever modes still carry the heat, so more scattering can raise them.", "Branches are counted from the lowest at each wavevector.", "The phonons' mesh has 1,210 wavevectors, and a listed mode's share of the heat is that of all its equivalent wavevectors together. The modes nearest Γ also stand for the longer waves that the mesh misses, so their shares, and those of the lowest frequencies, depend on the mesh.", "The grains' walls are taken to scatter every phonon.", "Wavevectors q are in the reciprocal axes of the conventional cell.", "The remaining notes are on the crystal's structure and ground state.", "The gap in r²SCAN is typically 20 to 30% too narrow, by our tests."], "values": {"conductivity_W_per_m_K": 100, "isotopically_pure_conductivity_W_per_m_K": 100, "conductivity_in_100_nm_grains_W_per_m_K": 30, "frequency_below_which_heat_is_carried_in_100_nm_grains_cm-1": {"50%": 166, "90%": 289}, "percent_of_heat_by_the_lowest_three_branches_in_100_nm_grains": 72, "lattice_thermal_diffusivity_mm2_per_s": 36, "isochoric_heat_capacity_MJ_per_m3_K": 2.87, "heat_carriers": {"median_free_path_nm": 290, "median_speed_km_per_s": 4.7, "median_lifetime_ps": 64, "percent_of_heat_capacity_that_carries_half_the_heat": 1.8}, "frequency_below_which_heat_is_carried_cm-1": {"50%": 139, "90%": 202}, "percent_of_heat_by_frequency_cm-1": {"0 to 50": 5, "50 to 75": 15, "75 to 100": 11, "100 to 125": 10, "125 to 150": 20, "150 to 175": 21, "175 to 200": 8, "200 to 225": 4, "225 to 250": 2, "over 250": 4}, "percent_of_heat_by_branch": {"1": 37, "2": 27, "3": 25, "4": 3, "5": 2, "6": 2, "7 to 24": 4}, "modes_that_carry_the_most_heat": [{"branch": 1, "at": "q = (1/11, 0, 1/5)", "equivalent_wavevectors": 8, "frequency_cm-1": 52, "speed_km_per_s": 5.2, "lifetime_ps": 460, "percent_of_heat": 5.4}, {"branch": 3, "at": "q = (1/11, 0, 0)", "equivalent_wavevectors": 4, "frequency_cm-1": 57, "speed_km_per_s": 8.7, "lifetime_ps": 310, "percent_of_heat": 5.4}, {"branch": 1, "at": "q = (1/11, 1/11, 0)", "equivalent_wavevectors": 4, "frequency_cm-1": 49, "speed_km_per_s": 5.2, "lifetime_ps": 590, "percent_of_heat": 3.3}, {"branch": 3, "at": "q = (2/11, 1/11, 1/5)", "equivalent_wavevectors": 16, "frequency_cm-1": 146, "speed_km_per_s": 7.8, "lifetime_ps": 52, "percent_of_heat": 1.9}, {"branch": 3, "at": "q = (0, 0, 1/5)", "equivalent_wavevectors": 2, "frequency_cm-1": 62, "speed_km_per_s": 8.5, "lifetime_ps": 200, "percent_of_heat": 1.9}, {"branch": 3, "at": "q = (1/11, 0, 1/5)", "equivalent_wavevectors": 8, "frequency_cm-1": 89, "speed_km_per_s": 8.7, "lifetime_ps": 54, "percent_of_heat": 1.7}, {"branch": 1, "at": "q = (2/11, 1/11, 1/5)", "equivalent_wavevectors": 16, "frequency_cm-1": 89, "speed_km_per_s": 5.2, "lifetime_ps": 95, "percent_of_heat": 1.7}, {"branch": 2, "at": "q = (3/11, 1/11, 2/5)", "equivalent_wavevectors": 16, "frequency_cm-1": 139, "speed_km_per_s": 5.0, "lifetime_ps": 71, "percent_of_heat": 1.1}], "heat_capacity_weighted_anharmonic_linewidth_percent_of_frequency": 0.32, "cubic_forces_at_classical_thermal_displacements_percent_of_harmonic": 15, "four_phonon_percent_of_heat_carrying_phonons_scattering": 9, "tunnelling_percent_of_conductivity": 0}, "structure": {"cell": {"a": 4.659, "c": 9.305}, "sites": [["B", "8d", 0.2684, 0.25, 0.125], ["As", "4a", 0, 0, 0], ["P", "4b", 0, 0, 0.5]], "relaxed_in": "r²SCAN", "starting_structure": "a calculated one from the Alexandria database"}, "ground_state": {"method": "r²SCAN", "program": "dft", "energy_above_hull_meV_per_atom": 17, "magnetic_order": "none"}, "notes_on_the_results": {"notes": ["The conductivity is the same in every direction, to within 0.1%.", "The conductivity would be 11% higher without four-phonon scattering, and unchanged in the relaxation-time approximation.", "Our own correction for the longest sound waves, which phono3py's mesh samples poorly, gives 9% of the conductivity.", "By the fitted force constants, the lowest optical mode at Γ is 224 cm⁻¹, moving the atoms mostly perpendicular to c, with 88% of its kinetic energy on As; and the lowest mode of the waves that double the cell, at q = (1/2, 1/2, 0), is 164 cm⁻¹, with 84% of its kinetic energy on As and 10% on B.", "A separate calculation of its harmonic spectrum, by frozen waves, found no imaginary mode at its own wavevectors."]}, "run_times": {"this_property": ["Drawing of randomly displaced supercells: 2 s on 4 vCPUs (AMD EPYC).", "r²SCAN single point, 134 runs: from 9 s (24 atoms, 18 k-points) to 22 s (40 atoms, 12 k-points) on 4 vCPUs (AMD EPYC), summing to 34 min.", "r²SCAN single point, 10 runs: from 7 s (24 atoms, 48 k-points) to 15 s (40 atoms, 36 k-points) on 16 vCPUs (AMD EPYC), summing to 97 s.", "r²SCAN DFPT permittivity and Born charges with their ground state (8 atoms, 128 k-points, 432-point k-mesh for the density and further k-points of its own for the field's response): 33 s on 4 vCPUs (AMD EPYC).", "phono3py and FourPhonon, phonon Boltzmann transport with three-phonon scattering and randomly sampled four-phonon processes, after a fit of force constants to given forces (8 atoms, 1,210 three-phonon q-points): 2.6 min on 16 vCPUs (AMD EPYC).", "Together these used 3.4 vCPU-hours."]}}